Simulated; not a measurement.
{"formula": "BaVO3", "space_group": "P1", "property": "a calculation that gave no result", "of": {"calculation": "a slab", "settings": {"faces": 3, "most_electrons": 3000, "hybrid_electrons": 1200, "states": true, "thickness": 12, "hybrid": true}, "face": "(1 1 0)"}, "method": {"name": "a slab, for the crystal as relaxed in r²SCAN+U (U = 1 eV on V)", "program": "dft"}, "notes": ["The remaining notes are on the crystal's structure and ground state.", "In our tests on oxides, the gap in r²SCAN with a U missed measured ones by 0.5 eV on average, and was about as often too wide as too narrow.", "r²SCAN+U can choose the wrong magnetic order, or give one to a crystal that really has none.", "With a U, an order of the d orbitals can distort a crystal far more than it really does."], "caution": "The crystal's structure or ground state is in some doubt; see the notes after the results.", "structure": {"cell": {"a": 5.679, "b": 5.693, "c": 11.625, "alpha": 89.04, "beta": 89.88, "gamma": 60.17}, "sites": [["Ba", "1a", 0, 0, 0], ["Ba", "1a", 0.017, 0.9944, 0.3892], ["Ba", "1a", 0.3292, 0.3336, 0.7924], ["Ba", "1a", 0.6634, 0.6662, 0.5864], ["Ba", "1a", 0.6816, 0.6683, 0.1974], ["V", "1a", 0.0009, 0.9956, 0.7034], ["V", "1a", 0.3218, 0.3363, 0.5157], ["V", "1a", 0.3272, 0.332, 0.0689], ["V", "1a", 0.3725, 0.3291, 0.292], ["V", "1a", 0.6631, 0.6657, 0.8875], ["O", "1a", 0.0514, 0.4766, 0.3988], ["O", "1a", 0.1542, 0.1665, 0.5981], ["O", "1a", 0.1637, 0.6668, 0.596], ["O", "1a", 0.1881, 0.6303, 0.1944], ["O", "1a", 0.1985, 0.186, 0.1873], ["O", "1a", 0.3272, 0.8357, 0.7931], ["O", "1a", 0.4858, 0.0326, 0.39], ["O", "1a", 0.4935, 0.4914, 0.9963], ["O", "1a", 0.4949, 0.4861, 0.3892], ["O", "1a", 0.4972, 0.9987, 0.9884], ["O", "1a", 0.6475, 0.1753, 0.5876], ["O", "1a", 0.6521, 0.1781, 0.1955], ["O", "1a", 0.8286, 0.334, 0.792], ["O", "1a", 0.8334, 0.8476, 0.7839], ["O", "1a", 0.9962, 0.5007, 0.9869]], "relaxed_in": "r²SCAN+U (U = 1 eV on V)", "starting_structure": "a calculated one from the Materials Project"}, "ground_state": {"method": "r²SCAN+U", "program": "dft", "energy_above_hull_meV_per_atom": 63, "magnetic_order": "antiferromagnetic"}, "notes_on_the_results": {"notes": ["The slab of (1 1 0) gave no values. A run needed more time or memory than it was given.", "The remaining notes are on the crystal's structure and ground state.", "The crystal's relaxation began in space group P-3m1 with 25 atoms in the primitive cell, and didn't keep that symmetry.", "The lowest calculated mixture of competing phases rests on the fitted energy of V, with which that metal's compounds are usually off by 0.1 eV for each of its atoms, and seldom by over 0.3. Alloys and other metal-rich compounds of V are left out in r²SCAN+U, and one of them might lower the mixture."]}, "run_times": {"this_calculation": ["The learned potential PET-OMat, first guess at the structure, which DFT may not use (50 atoms): 12 s on 4 vCPUs (Intel Xeon).", "The learned potential PET-OMat, screening and relaxations of candidate slabs, 7 runs: from 8 s (at most 96 atoms) to 34 min (at most 200 atoms, 14 faces) on 16 vCPUs (AMD EPYC), summing to 51 min.", "r²SCAN+U single point, unfinished (250 atoms, 9 k-points, spin-polarised, cell with vacuum): 37 min on 32 vCPUs (AMD EPYC).", "r²SCAN+U single point, out of memory (250 atoms, 10 k-points, spin-polarised, cell with vacuum): 19 s on 32 vCPUs (AMD EPYC).", "r²SCAN+U single point, 4 runs (spin-polarised): from 5.2 min (50 atoms, 360 k-points) to 22 min (250 atoms, 9 k-points, cell with vacuum) on 32 vCPUs (AMD EPYC), summing to 54 min.", "r²SCAN+U single point, 4 runs (spin-polarised): from 75 s (50 atoms, 63 k-points) to 8.6 min (100 atoms, 15 k-points, cell with vacuum) on 16 vCPUs (AMD EPYC), summing to 13 min.", "r²SCAN+U relaxation in a fixed cell, 2 runs (50 atoms, spin-polarised): 3.8 min (45 k-points, 7 steps) and 4.2 min (12 k-points, cell with vacuum, 10 steps) on 16 vCPUs (AMD EPYC).", "r²SCAN+U single point with band energies, 2 runs (50 atoms, bands at 1 k-point, spin-polarised): 26 s (16 k-points) and 67 s (45 k-points) on 16 vCPUs (AMD EPYC).", "HSE06 single point with band energies (50 atoms, 16 k-points, bands at 3 k-points, spin-polarised): 2.9 min on 32 vCPUs (AMD EPYC).", "Together these used 70 vCPU-hours."]}}